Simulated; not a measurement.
{"property": "capture of carriers at a defect's level", "host": "bixbyite In₂O₃", "formula": "In2O3", "space_group": "Ia-3", "defect": "Hf on a site of In next to a vacancy of In", "symbol": "Hf_In–v_In", "level": "(+1/0)", "lies_on": "site 2 of In's 2 kinds (6 O at a mean 2.19 Å in the crystal) and site 2 of In's 2 kinds (6 O at a mean 2.19 Å in the crystal)", "series": ["Capture at the levels of Hf_In–v_In in bixbyite In₂O₃", "Capture at the (+1/0) level of Hf_In in bixbyite In₂O₃, alone and with a neighbouring defect", "Capture at the (+1/0) level of v_In in bixbyite In₂O₃, alone and with a neighbouring defect"], "method": "Every value is calculated by DFT, and not measured, in our plane-wave PAW DFT code. Each is under its method's name: the screened hybrid HSE06; DD-r²SCAN, which is r²SCAN with a share of 1/ε∞ = 0.232 of unscreened exact exchange; the middle-range hybrid HISS; or plain r²SCAN, whose gap is too narrow. The cell has 160 sites, on r²SCAN's lattice, with one mean-value k-point and smooth cutoffs centred on 510 eV (HSE06 and HISS) and 540 eV (DD-r²SCAN and r²SCAN). Each charge's start came from a search of many sites, shapes and spins in r²SCAN and HSE06, on an earlier build. HSE06 relaxed those starts. To find two states that a downhill path joins, one charge's structure is then given the other charge and relaxed. Each method relaxed both states at those spins, and followed each along the line through the minima, with closed shells kept unpolarised. Lower electronic states were searched for at both minima's structures, and not at the other points. The points take a looser SCF tolerance than the default, which moved a test's energy by under 0.2 meV. Where the carrier leaves its orbital on the defect, the difference of the two curves is extended as a straight line. Levels have Kumagai and Oba's correction (Phys. Rev. B 89, 195205), and count from that method's own band edges. The ions beyond the cell are added, as a second vibration that a point charge displaces, to the relaxation energies, Huang–Rhys factors, light, barriers and cross-sections. Cross-sections follow Alkauskas, Yan and Van de Walle (Phys. Rev. B 90, 075202), on each method's anharmonic curves. All take HSE06's electron–phonon coupling with the bands within 26 meV of the edge, uncorrected for the cell's charge, and a point charge's Sommerfeld factor at HSE06's harmonic mean mass. That analysis is by our own code. There is no spin–orbit coupling, dispersion term, vibrational entropy or narrowing of the gap by vibrations.", "lab_check": {"result": "This kind missed most of the marks that were set before it was compared with measurements. Only its levels passed. The figures are HSE06's, mostly for Si, Ge and GaN, and no gate oxide or silicon nitride was checked.", "levels": "Passed in HSE06 and DD-r²SCAN, and missed in the other two. 55 of 57 were found, and missed by 0.13 eV on average (10% of the gap), and by up to 0.67. DD-r²SCAN's missed by 0.13, HISS's by 0.18 and r²SCAN's by 0.28. Differences within a host missed by 0.14 eV, which is 90% of their mean size, though those over 0.2 eV had the right sign in 93% of pairs. The only three in oxides (Ga₂O₃ and ZnO) were all about 0.4 eV too shallow (34 to 71% of their depth). HSE06's gaps of GaN and AlN are 8% too narrow, and the other hybrids' 5 to 16% too wide. Oxides' gaps may be further off.", "relaxation_energies": "Missed. 20 were too large by 0.17 eV on average (53% of the measured mean), as an offset and not a factor, and the other hybrids' were larger still. In GaN about 0.07 eV of that comes from how the measured ones are defined. Changes within a host were good to 28%, and those over 0.1 eV had the right sign in 96% of pairs. Ten phonon energies were 37% too low, largely as they leave out the ions beyond the cell.", "light": "Missed. All 16 energies were too low, by 0.45 eV on average (17%; DD-r²SCAN's missed by 12% and HISS's by 11%) and by up to 1.3 in ZnO, though changes over 0.2 eV within a host all had the right sign. Ten widths in GaN were within 11% on average, but their order was unreliable.", "cross_sections": "Missed badly. 30 of 44 got a value. The 16 that release under three times their relaxation energy were off by a median factor of 10, and by up to 10⁵. The other 14 were off by a median factor of about 6,000, and by up to 10¹⁰ or more, nearly all too low, as were all 7 at attractive centres.", "barriers": "Missed. The cross-sections' own had a value for only 11, which missed by 0.02 eV on average, or as much as their size. Of the 16 classical barriers on the curves, 8 were under 0.1 eV, and the rest were 0.12 to 2.3 eV. So a high barrier or a small cross-section here doesn't show that the real capture is slow."}, "known_error": "A random sample, of 69 levels of 25 defects, was repeated in HSE06 in a cell about twice as large, at one k-point. In gaps over 2 eV the levels moved by 0.3% of the gap on average, the relaxation energies by 1.5% of their mean and the barriers by 5% of theirs. In narrower gaps those were 1.3%, 7% and 27%, the last mostly in a few cases. Cross-sections typically moved under twofold, but at worst by over 10⁵ (in Ge). By the later, fuller set of those repeats, about one in nine distances between the minima, and one in seven Huang–Rhys factors, moved by 10% or more. Searching 26 crossings in all coordinates changed their barriers by about 20% of their mean, and lowered 5 by over 0.1 eV. In a small cell, VASP's HSE06 repeated 172 sums of the two relaxation energies to 0.3% of their mean in the wider gaps, and to 0.5% in the narrower. In one more it ended in another electronic state, and was 55% higher. A barrier that rests on an extended curve is rough. Searching 61 defects again, with three times the random moves, found a lower state at 7 of their 183 stable charges (4%).", "definitions": "Q is the mass-weighted distance along the straight line from the higher charge's minimum (x = 0) to the lower's (x = 1). A charge's relaxation energy is its energy at the other's structure above its own minimum. Its phonon energy is from the cell's curvature along Q about that minimum, and its Huang–Rhys factor counts the phonons in its relaxation. A barrier on the curves is the least classical energy at which the two states meet, with the carrier at its band's edge. Tunnelling or a crossing off the line can make a real activation energy far lower, and a repulsive centre's field adds to it. Marcus's is (released − λ)²/4λ, for the mean relaxation energy λ, where the two are within twofold. A capture is inverted if it releases more than the final charge's relaxation energy. Light's energies are vertical ones, between the level and that band's edge. They're given where they lie in the gap and both charges keep the carrier on the defect, and don't show that it glows. A width is at half height, for a Gaussian. It takes one vibration along the line for all those in the cell, and so is narrower than they would give wherever soft and stiff ones both take part. A cross-section is for direct capture by many phonons alone, into one final structure, and is the coefficient over √(3kT/m), with the density-of-states mass. It leaves out capture through excited or hydrogen-like states, other vibrations, Auger capture and light, so a real one can be far larger. The carrier is taken to be in its band, though many oxides trap holes by themselves. A host's atom between the sites, with an empty site beside it, has sometimes just swung aside by about 1 Å, with its bonds whole. A small v is a vacancy.", "notes_with_values_in_HSE06_unless_they_name_another_method": ["In this host HSE06 traps a hole with no defect, about 0.12 eV from its band's edge. So a defect binds one only by as much as its level is deeper than that.", "Some of these results are doubtful; see the notes after them."], "band_gap_eV": {"HSE06": 2.6, "DD-r²SCAN": 3.52, "HISS": 3.55, "r²SCAN": 1.67}, "level_above_valence_band_eV": {"HSE06": 1.9, "DD-r²SCAN": 2.36, "HISS": 2.39, "r²SCAN": 1.05}, "distance_between_the_minima_u½Å": {"HSE06": 3.48, "DD-r²SCAN": 3.42, "HISS": 3.45, "r²SCAN": 3.38}, "longest_move_of_an_atom_Å": {"HSE06": 0.14, "DD-r²SCAN": 0.13, "HISS": 0.14, "r²SCAN": 0.13}, "part_of_each_relaxation_energy_from_ions_beyond_the_cell_eV": 0.22, "states": [{"charge": 1, "net_spin_μB": 1, "structure_in_HSE06": "One Hf lies on a 6-fold site of In, with 6 O at 2.01 to 2.25 Å. A 6-fold site of In is empty, 3.26 Å from the Hf. Of the host's other atoms, these have drawn together: O–O from 2.96 to 1.30 Å. Of the host's other atoms, these have drawn apart: In–O from 2.23 to 3.15 Å and O–In from 2.23 to 3.17 Å.", "relaxation_energy_eV": {"HSE06": 1.42, "DD-r²SCAN": 1.5, "HISS": 1.61, "r²SCAN": 0.99}, "phonon_energy_meV": {"HSE06": 31, "DD-r²SCAN": 32, "HISS": 33, "r²SCAN": 29}, "Huang_Rhys_factor": {"HSE06": 42.0, "DD-r²SCAN": 43.0, "HISS": 45.0, "r²SCAN": 30.0}}, {"charge": 0, "net_spin_μB": 0, "structure_in_HSE06": "One Hf lies on a 6-fold site of In, with 6 O at 2.00 to 2.24 Å. A 6-fold site of In is empty, 3.28 Å from the Hf. Of the host's other atoms, these have drawn together: O–O from 2.96 to 1.46 Å. Of the host's other atoms, these have drawn apart: In–O from 2.23 to 3.08 Å and O–In from 2.23 to 3.11 Å.", "relaxation_energy_eV": {"HSE06": 1.46, "DD-r²SCAN": 1.54, "HISS": 1.61, "r²SCAN": 1.22}, "phonon_energy_meV": {"HSE06": 30, "DD-r²SCAN": 31, "HISS": 32, "r²SCAN": 29}, "Huang_Rhys_factor": {"HSE06": 45.0, "DD-r²SCAN": 46.0, "HISS": 47.0, "r²SCAN": 38.0}}], "electron_capture": {"reaction": "Hf_In–v_In(+1) + e⁻ → Hf_In–v_In(0)", "centre": "attractive", "energy_released_eV": {"HSE06": 0.7, "DD-r²SCAN": 1.16, "HISS": 1.15, "r²SCAN": 0.62}, "barrier_on_the_curves_eV": {"DD-r²SCAN": 0.03, "HISS": 0.03, "r²SCAN": 0.09}, "Marcus's_barrier_eV": {"HSE06": 0.09, "DD-r²SCAN": 0.02, "HISS": 0.03, "r²SCAN": 0.05}, "absorbed_light_that_frees_the_carrier_eV": {"HSE06": 2.12, "DD-r²SCAN": 2.66, "HISS": 2.76, "r²SCAN": 1.61}, "doubts_on_the_cross_section": "The coupling along the line is very weak, as it is where symmetry forbids it, so other vibrations, or a band just past the edge, may carry the capture. An attractive centre often captures much faster through its hydrogen-like states.", "direct_multiphonon_cross_section_at_300_K_cm²": {"HSE06": 1.8e-18, "DD-r²SCAN": 3.8e-17, "HISS": 2.6e-17, "r²SCAN": 3e-18}, "its_range_among_the_hybrids_in_decades": 1.3, "in_HSE06": {"coupling_eV_per_u½Å": 0.0011, "coupling_taken_at": "Hf_In–v_In(0)", "Sommerfeld_factor_at_300_K": 7.3, "coefficient_at_300_K_cm³_per_s": 4.4e-11, "cross_section_cm²": {"150 K": 5.4e-19, "450 K": 2.9e-18}, "its_activation_energy_near_300_K_eV": 0.04}}, "hole_capture": {"reaction": "Hf_In–v_In(0) + h⁺ → Hf_In–v_In(+1)", "centre": "neutral", "energy_released_eV": {"HSE06": 1.9, "DD-r²SCAN": 2.36, "HISS": 2.39, "r²SCAN": 1.05}, "barrier_rests_on_an_extended_curve_in": "HSE06, DD-r²SCAN and r²SCAN", "barrier_on_the_curves_eV": {"HSE06": 0.05, "r²SCAN": 0.0}, "Marcus's_barrier_eV": {"HSE06": 0.04, "DD-r²SCAN": 0.12, "HISS": 0.1, "r²SCAN": 0.0}, "emitted_light_eV": {"HSE06": 0.48, "DD-r²SCAN": 0.86, "HISS": 0.79, "r²SCAN": 0.06}, "its_width_at_0_K_eV": {"DD-r²SCAN": 0.52, "HISS": 0.55}, "direct_multiphonon_cross_section_at_300_K_cm²": {"HSE06": 7.9e-16, "DD-r²SCAN": 5.4e-17, "HISS": 1.2e-16, "r²SCAN": 4e-15}, "its_range_among_the_hybrids_in_decades": 1.2, "in_HSE06": {"coupling_eV_per_u½Å": 0.0066, "coupling_taken_at": "Hf_In–v_In(+1)", "Sommerfeld_factor_at_300_K": 1.0, "coefficient_at_300_K_cm³_per_s": 4.1e-09, "cross_section_cm²": {"150 K": 7e-16, "450 K": 8.6e-16}, "its_activation_energy_near_300_K_eV": 0.01}}, "agreement_between_methods": {"the_level_lies": {"in the gap's upper half": "HSE06, DD-r²SCAN, HISS and r²SCAN"}, "the_lower_barrier_on_the_curves_is": {"the hole's": "HSE06 and r²SCAN", "the electron's": "DD-r²SCAN and HISS"}, "the_electron's_capture_is": {"not inverted": "HSE06, DD-r²SCAN, HISS and r²SCAN"}, "the_hole's_capture_is": {"inverted": "HSE06, DD-r²SCAN, HISS and r²SCAN"}, "range_of_λ_among_the_hybrids_as_percent_of_its_mean": 11}, "atoms_in_HSE06": {"orbital_that_takes_the_carrier": "By Löwdin's projections at x = 0.5 and one k-point, which can make like atoms differ, it has 44% on O1 (mostly p) and 43% on O2 (mostly p), and 2% on the half of the atoms that is furthest from the defect.", "bonds_and_near_distances_that_change_most_Å_from_+1_to_0": ["O1–In3 2.519 → 2.310", "In2–O1 2.478 → 2.270", "In4–O2 2.503 → 2.301", "O2–In1 2.473 → 2.271", "O9–O2 4.009 → 4.188", "O1–O2 1.299 → 1.464", "O3–O1 4.031 → 4.194", "O1–O10 3.633 → 3.764", "In3–O11 2.157 → 2.227"], "shortest_distances_between_a_vacancy's_neighbours_Å": ["O–O 1.30 → 1.46 (2.96 in the perfect crystal)", "O–O 3.02 → 3.04 (2.81 in the perfect crystal)", "O–O 3.08 → 3.11 (2.81 in the perfect crystal)", "O–O 3.09 → 3.12 (2.83 in the perfect crystal)", "O–O 3.12 → 3.14 (2.83 in the perfect crystal)", "O–O 3.29 → 3.41 (2.81 in the perfect crystal)"], "columns": "atom | place at x = 0, in Å from the defect's middle | move to x = 1, in Å | moments at x = 0 and 1, in μB | Bader charges likewise", "nearest_atoms": ["Hf1 | -1.06 1.23 0.18 | -0.02 0.01 0.00 | 0.00 0.00 | 2.75 2.75", "O1 | 2.83 -1.66 0.30 | 0.09 -0.05 0.07 | 0.47 0.00 | -0.39 -0.71", "O2 | 2.83 -0.78 -0.66 | 0.08 0.05 -0.07 | 0.46 0.00 | -0.40 -0.71", "O3 | -0.19 0.38 -1.42 | -0.06 0.00 -0.01 | 0.00 0.00 | -1.32 -1.32", "O4 | 0.09 0.29 1.58 | -0.03 0.01 0.01 | 0.00 0.00 | -1.32 -1.32", "O5 | -2.44 -0.20 0.85 | -0.02 0.01 0.00 | 0.00 0.00 | -1.35 -1.35", "O6 | 0.16 2.84 0.86 | -0.01 0.00 -0.01 | 0.00 0.00 | -1.35 -1.35", "O7 | -2.07 2.41 -1.32 | -0.02 0.01 0.01 | 0.00 0.00 | -1.35 -1.36", "O8 | -2.51 2.46 1.37 | -0.01 0.01 0.00 | 0.00 0.00 | -1.35 -1.35", "O9 | -0.15 -2.76 1.14 | -0.07 -0.01 0.01 | 0.01 0.00 | -1.28 -1.28", "O10 | 0.15 -2.68 -1.92 | -0.04 -0.02 -0.01 | 0.00 0.00 | -1.28 -1.28", "In1 | 4.01 -1.30 -2.77 | -0.04 -0.01 0.12 | 0.00 0.00 | 1.96 1.97", "In2 | 4.01 -1.16 2.42 | -0.04 0.01 -0.12 | 0.00 0.00 | 1.96 1.97", "In3 | 4.04 -3.86 0.06 | -0.05 0.12 0.03 | 0.00 0.00 | 1.96 1.97", "In4 | 4.04 1.40 -0.41 | -0.05 -0.12 -0.03 | 0.00 0.00 | 1.96 1.97", "O11 | 5.31 -5.36 0.95 | -0.02 0.03 -0.01 | 0.00 0.00 | -1.31 -1.31"]}, "curves_in_HSE06": {"columns": "x | Q in u½Å | the cell's energy in eV above its own minimum, of Hf_In–v_In(+1) | of Hf_In–v_In(0). Brackets mark a point that the curve leaves out, as one charge's electrons are changing their state there or before it, and a dash one that wasn't obtained.", "points": ["-1.24 | -4.32 | 2.538 | –", "-0.94 | -3.27 | 1.424 | (3.580)", "-0.64 | -2.22 | 0.620 | (2.759)", "-0.33 | -1.14 | 0.154 | (2.001)", "0.00 | 0.00 | 0.000 | 1.241", "0.25 | 0.87 | 0.083 | 0.707", "0.50 | 1.74 | 0.321 | 0.316", "0.75 | 2.61 | 0.701 | 0.080", "1.00 | 3.48 | 1.198 | 0.000", "1.33 | 4.63 | (1.869) | 0.145", "1.67 | 5.82 | – | 0.610", "2.01 | 6.99 | – | 1.413", "2.35 | 8.18 | – | 2.616"]}, "host_crystal": {"primitive_cell_Å": ["5.0785 5.0785 5.0785", "5.0785 -5.0785 -5.0785", "-5.0785 5.0785 -5.0785"], "supercell_matrix": [[-1, 1, 0], [-1, -1, -2], [-1, -2, -1]], "nearest_image_Å": 14.4, "means_over_directions_in_r²SCAN": {"optical_permittivity": 4.31, "static_permittivity": 10.5, "mean_longitudinal_optical_phonon_meV": 70}, "masses_of_one_band_and_valley_in_HSE06": {"electron": {"density_of_states": 0.22, "harmonic_mean": 0.22}, "hole": {"density_of_states": 5.0, "harmonic_mean": 4.4}}}, "notes_on_the_results": {"notes_with_values_in_HSE06_unless_they_name_another_method": ["Hf_In–v_In(0) is never the lowest charge (a negative U), by at least 0.14 eV: +1 and -2 are equal at 1.76 eV from the valence band's edge, though their lowest states and its own aren't all on one kind of site.", "At the other charge's structure Hf_In–v_In(0) has a lower electronic state than the one whose values are given: by 0.07 eV in HSE06 (net spin 0 μB) and 0.07 eV in r²SCAN (net spin 0.2 μB)."]}, "run_times": ["HSE06 relaxation and search for lower electronic states in our DFT code, 3 runs (159 atoms): 23 to 28 s each on one H100.", "HSE06 in our DFT code: both charges' relaxations, the points of both curves, and the searches for lower electronic states (159 atoms): 281 s on one H100.", "HSE06 relaxation of the perfect supercell, and band edges in the primitive cell, in our DFT code (160 atoms): 18 s on one H200.", "HSE06 electron–phonon couplings with the band edges in our DFT code (159 atoms): 262 s on one H100.", "DD-r²SCAN in our DFT code: both charges' relaxations, the points of both curves, and the searches for lower electronic states (159 atoms): 307 s on one H100.", "DD-r²SCAN relaxation of the perfect supercell, and band edges in the primitive cell, in our DFT code (160 atoms): 17 s on one H100.", "HISS in our DFT code: both charges' relaxations, the points of both curves, and the searches for lower electronic states (159 atoms): 268 s on one H100.", "HISS relaxation of the perfect supercell, and band edges in the primitive cell, in our DFT code (160 atoms): 38 s on one H200.", "r²SCAN in our DFT code: both charges' relaxations, the points of both curves, and the searches for lower electronic states (159 atoms): 1,278 s on 32 vCPUs (AMD EPYC 9755).", "r²SCAN relaxation of the perfect supercell, and band edges in the primitive cell, in our DFT code (160 atoms): 28 s on 32 vCPUs (AMD EPYC)."]}